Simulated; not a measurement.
{"formula": "Ca2Ag2In3", "space_group": "C2/m", "property": "plasma frequency and Fermi velocity", "method": {"name": "r²SCAN", "program": "The DFT code and BoltzTraP2 26.3.1", "known_error": "In our tests on 28 metals, its plasma frequencies missed the measured ones by 13% in the median and were mostly too high, most of all in the magnets Fe and FeSn, at 1.7 and 2.6 times the measured."}, "notes": ["BoltzTraP2 interpolated the bands from 2360 irreducible k-points. The sums over the Fermi surface are at 300 K, without spin–orbit coupling. The plasma frequency is Drude's, unscreened. All electrons are taken to have one mean free path λ, which isn't calculated. Correlations that make electrons heavier are left out."], "values": {"plasma_frequency_eV": 4.68, "rms_fermi_velocity_1e5_m_per_s": 7.19, "resistivity_times_mean_free_path_1e-16_ohm_m2": 17.9, "lowest_plasma_frequency_eV": 4.3, "highest_plasma_frequency_eV": 4.99, "resistivity_times_mean_free_path_along_best_axis_1e-16_ohm_m2": 16.7, "resistivity_times_mean_free_path_along_worst_axis_1e-16_ohm_m2": 21.0}, "structure": {"cell": {"a": 10.968, "b": 4.601, "c": 7.591, "beta": 115.78}, "sites": [["Ca", "4i", 0.3536, 0, 0.2201], ["Ag", "4i", 0.3626, 0, 0.7911], ["In", "2a", 0, 0, 0], ["In", "4i", 0.1204, 0, 0.4443]], "relaxed_in": "r²SCAN", "starting_structure": "a calculated one from the Alexandria database"}, "ground_state": {"method": "r²SCAN", "program": "dft", "energy_above_hull_meV_per_atom": 62, "magnetic_order": "none"}, "notes_on_the_results": {"notes": ["The plasma frequency is 4.99 eV at 16° from [101], 4.72 along b and 4.30 at 7° from [10−1], with a root mean square of 4.68. On their own k-mesh, these sums have 0.40 states per eV and atom at the Fermi level.", "The resistivity times λ is 21.0 × 10⁻¹⁶ Ω m² at 17° from c and 16.7 across that direction, with a harmonic mean of 17.9."]}, "run_times": {"this_property": ["r²SCAN single point with band energies, 8 runs (7 atoms, 288 k-points): from 10 s (bands at 320 k-points) to 20 s (bands at 1,180 k-points) on 16 vCPUs (AMD EPYC), summing to 2.0 min.", "BoltzTraP2, band interpolation and Boltzmann transport, 4 runs (7 atoms, 5 bands): from 8 s (128 irreducible k-points) to 27 s (2,360 irreducible k-points) on 4 vCPUs (AMD EPYC), summing to 52 s.", "Together these used 35 vCPU-minutes."]}}